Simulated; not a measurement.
{"formula": "LaAg2BiO2Se2", "space_group": "P4mm", "property": "band gap under pressure", "method": {"name": "r²SCAN, from cells of slightly less and more volume with the shape and atoms relaxed, at 0 K", "program": "dft", "known_error": "In our tests of r²SCAN on nine mostly stiff crystals without moments, the gap's dE/d ln V was on average 1.0 eV from the measured one and its dE/dP 7 meV per GPa, though a soft crystal's error per GPa can be many times that."}, "notes": ["The remaining notes are on the crystal's structure and ground state.", "The ground state's two gaps alone don't show whether spin–orbit coupling has inverted the bands.", "r²SCAN puts Cu's and Ag's filled d levels too high, so such a compound's gap is typically 0.6 to 1.1 eV too narrow, and can close.", "With spin–orbit coupling a gap in r²SCAN is usually too narrow, unless the bands are inverted, so it needn't be nearer the real one than the gap without."], "caution": "Some of these results are doubtful; see the notes after them.", "structure": {"cell": {"a": 4.066, "c": 9.49}, "sites": [["Ag", "2c", 0.5, 0, 0], ["La", "1a", 0, 0, 0.3693], ["Bi", "1b", 0.5, 0.5, 0.6255], ["O", "2c", 0.5, 0, 0.5044], ["Se", "1a", 0, 0, 0.8064], ["Se", "1b", 0.5, 0.5, 0.204]], "relaxed_in": "r²SCAN", "starting_structure": "a calculated one from the Open Quantum Materials Database"}, "values": {"gap_slope_with_pressure_meV_per_GPa": 66.9, "gap_slope_with_log_volume_eV": -4.92, "least_direct_gap_slope_with_log_volume_eV": -4.41, "hydrostatic_bulk_modulus_GPa": 73.5}, "ground_state": {"method": "r²SCAN", "program": "dft", "energy_above_hull_meV_per_atom": 11, "band_gap_eV": 0.74, "band_gap_with_spin_orbit_eV": 0.54, "magnetic_order": "none"}, "notes_on_the_results": {"notes": ["With 2% less and more volume (steps of 0.02 in ln V), and the shape and atoms relaxed, the pressure changes by +1.54 and −1.40 GPa, which is a bulk modulus of 73.5 GPa. Each 1% of volume changes a by 0.24% and c by 0.53%.", "The r²SCAN gap changes by +97 meV when squeezed and by −99 meV when stretched, so dE/d ln V is −4.92 eV and dE/dP is 66.9 meV per GPa.", "The least direct gap changes by +87 meV when squeezed and by −89 meV when stretched, so its dE/d ln V is −4.41 eV and its dE/dP is 60.0 meV per GPa.", "Its elastic constants didn't settle whether the structure is mechanically stable, and these results are for it with its symmetry kept.", "Spin–orbit coupling may invert the bands, and these values, which leave it out, could then be far off."]}, "run_times": {"this_property": ["r²SCAN relaxation in a fixed cell, 5 runs (8 atoms, 256 k-points): from 17 s (1 step) to 42 s (4 steps) on 4 vCPUs (AMD EPYC), summing to 2.7 min.", "r²SCAN single point with band energies, 3 runs (8 atoms): from 15 s to 21 s (both of those: 144 k-points, bands at 54 k-points) on 4 vCPUs (AMD EPYC), summing to 51 s.", "Together these used 14 vCPU-minutes."]}}